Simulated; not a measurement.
{"material": "amorphous SiO₂/largely crystalline HfO₂ with an oxide layer of Ce, at 10.9×10¹⁴ cations/cm²", "family": "thinner and thicker dipole layers between amorphous silica and largely crystalline hafnia", "design": {"dopant": "Ce", "codopant": null, "share": 50, "cations": 12}, "added_cations_1e14_per_cm2": {"Ce": 10.88}, "method": "Learned potentials made this structure. NEP89 quenched the two films, and PET-MAD relaxed them, and then, with every mass set to 25 u, melted the middle of the stack at 5000 K, held it at 3200 K for 4.5 ps, cooled it to 1400 K in 9 ps and then to 100 K, and relaxed it. r²SCAN at 500 eV (PAW, Γ point, dipole correction) then relaxed it for up to 12 steps, towards 0.12 eV/Å. Atoms tagged 0 stayed where the potentials put them, and those tagged 2 moved as one body. The undoped stacks' and crystalline oxides' values were calculated beforehand in the DFT code, with the same PAW files. A threshold shift is the vacuum step of a blank, which is the same stack with a layer of HfO₂, less this stack's. The blank's layer has as many cations as this one. What HSE06 adds to the blank is taken from a blank with eight. No cell was tested for whether bonds still join the silica to the hafnia.", "check_against_measurements": "At this dose the method failed its check. With La, Al and Y, mean shifts from the blank were 0.37 V off, where predicting no shift gives 0.29, though the three came out in the measured order. From the stack with no layer, which wasn't the check's zero, they were 0.20 V off. The measured values were interpolated or scaled from other doses, and the other elements and quantities are unchecked at this one. No measured shift was compared for Ce.", "limits": "There is no silicon channel, gate metal or fixed charge, and the layer was put at the interface by hand. The potentials have no explicit long-range electrostatics. PET-MAD's energies favour large dipoles more than r²SCAN's do, so it probably exaggerates differences between layers. The slab's free faces can set its gap. The melt's height is fixed by an assumed volume for each oxide, which the added thickness mostly repeats.", "note": "This is one small glass. Its step scatters from glass to glass by 0.6 to 1.2 V, depending on the layer, so only the mean of many is a prediction. A state's shares are as the DFT code divides it among the atoms, and another division would give other shares.", "zero_of_the_shifts": "The blank only adds HfO₂ to HfO₂, which should shift nothing, yet its vacuum step lies 0.41 ± 0.05 V from that of the stack with no layer, for an unknown cause. So the zero of these shifts is unsure by about that much, and those from the blank were mostly more negative than the measured ones.", "threshold_shift_of_all_cells_V": {"mean": -0.742, "standard_error": 0.063, "cells": 125, "mean_from_the_stack_with_no_layer": -0.341}, "r2SCAN": {"vacuum_step_hafnia_less_silica_eV": -1.488, "slab_gap_eV": 1.63, "highest_filled_state_shares": {"Si": 0.0, "O": 0.95, "Hf": 0.05, "Ce": 0.0}, "lowest_empty_state_shares": {"Si": 0.0, "O": 0.04, "Hf": 0.0, "Ce": 0.96}, "threshold_shift_V": -0.096, "largest_force_left_eV_per_angstrom": 0.08, "dopants": {"Ce": {"effective_coordination_number": 5.26, "oxygen_bond_angstrom": 2.244, "share_of_its_oxygens_on_Si": 0.34, "share_of_its_oxygens_on_Hf": 0.44}}, "Si_O_Si_bridges": 41, "oxygens_on_one_Si": 14, "O_O_bonds": 0}, "structure_from_the_learned_potentials": {"cell_angstrom": [10.5, 10.5, 31.0], "elements": "Si Si O O O O O Si O O Si O O O Si O O O Si O O Si Si O O O O Si O O O O Si O Si O Si O Si O O O O O Si O Si Si Si O O Si Si O O O O O O Si O O O O O Si O Si Si O Si O O O O Hf O Hf Hf Hf O O O O O O Hf Hf Hf O O O Hf Hf Hf O O O O O Hf O O O O Hf Hf O O Hf O Hf O O O Hf Hf O O O Hf Hf O O Hf O Hf Hf O Hf O Hf O O O O O O O O O O O O O Ce Ce O O Ce Ce O Ce O O O Ce O O O O O O Ce O O O O Ce Ce O O Ce O O O O Ce O Ce", "tags": "000111010100000011001001000110110001111011011111100000000101101100010110222122122112112112122112112122221111222212121212121111222122111111112222111111111111111111111111111111111111", "positions_angstrom": [[7.484, 8.54, 6.281], [7.099, 0.85, 6.27], [1.597, 6.34, 5.939], [7.644, 4.366, 12.618], [7.435, 1.845, 11.573], [6.271, 9.942, 12.057], [4.735, 9.194, 8.948], [5.37, 9.695, 13.456], [6.748, 2.186, 5.403], [1.444, 9.386, 12.624], [2.865, 2.581, 6.406], [6.34, 3.605, 7.514], [8.898, 7.745, 6.328], [1.711, 3.65, 5.969], [1.023, 4.974, 6.58], [5.766, 0.5, 7.169], [0.342, 7.94, 10.734], [0.578, 1.02, 11.191], [5.43, 6.338, 6.044], [4.28, 2.982, 5.766], [6.827, 6.683, 16.065], [6.027, 9.98, 8.42], [9.657, 0.68, 8.1], [2.902, 7.623, 15.627], [5.428, 6.012, 7.66], [2.886, 7.628, 7.896], [1.308, 4.886, 8.182], [3.998, 6.901, 12.654], [4.166, 5.807, 13.834], [9.919, 5.189, 6.388], [6.678, 0.313, 9.633], [9.114, 7.986, 14.696], [6.574, 5.019, 8.296], [10.076, 2.051, 8.894], [5.82, 3.424, 5.973], [1.59, 3.163, 10.166], [6.275, 0.812, 11.114], [4.557, 8.313, 13.209], [1.724, 8.266, 11.471], [6.456, 7.503, 5.615], [3.614, 4.683, 9.57], [8.41, 7.858, 10.356], [7.07, 8.876, 7.829], [2.406, 7.06, 12.29], [8.38, 3.007, 12.221], [9.636, 3.254, 11.206], [3.124, 1.87, 16.605], [4.813, 4.964, 10.642], [0.424, 0.194, 12.584], [3.097, 2.569, 8.005], [2.08, 8.963, 5.809], [1.762, 10.338, 6.64], [2.645, 7.499, 6.291], [8.332, 1.097, 7.29], [2.472, 10.2, 8.084], [7.482, 9.965, 5.469], [10.321, 6.966, 8.339], [2.709, 8.823, 10.344], [4.007, 6.961, 5.602], [9.751, 8.153, 9.509], [4.792, 1.389, 11.269], [2.395, 1.121, 5.885], [9.661, 9.758, 9.014], [6.244, 4.824, 9.857], [0.201, 0.15, 6.969], [9.241, 6.435, 7.218], [7.943, 5.784, 7.909], [0.196, 2.367, 10.376], [3.154, 8.936, 8.817], [6.602, 9.794, 14.514], [2.404, 3.837, 8.934], [5.884, 4.93, 5.317], [5.644, 4.096, 23.667], [5.647, 7.596, 23.66], [8.172, 0.603, 23.861], [8.215, 9.357, 20.344], [8.169, 7.601, 23.858], [4.388, 0.596, 25.244], [2.981, 9.259, 20.164], [9.638, 4.099, 25.256], [2.918, 7.593, 23.851], [1.476, 0.182, 19.818], [6.758, 7.878, 19.932], [0.397, 0.609, 23.663], [3.908, 8.944, 18.381], [1.614, 6.109, 21.935], [4.389, 4.094, 25.25], [5.424, 0.63, 21.483], [5.298, 0.016, 18.083], [5.678, 2.348, 25.624], [6.243, 1.497, 17.016], [0.394, 4.096, 23.673], [9.638, 7.599, 25.245], [7.974, 2.442, 20.156], [0.36, 7.657, 21.576], [3.238, 2.342, 25.679], [1.662, 9.328, 22.012], [6.884, 2.3, 22.004], [0.43, 9.351, 25.607], [0.559, 4.283, 16.592], [1.806, 9.347, 24.14], [0.396, 7.595, 23.662], [2.922, 0.599, 23.854], [3.239, 9.344, 25.665], [9.106, 7.278, 20.69], [0.392, 0.459, 21.553], [5.336, 3.879, 21.551], [4.339, 9.426, 21.703], [8.488, 5.854, 25.678], [9.641, 0.6, 25.247], [5.649, 0.606, 23.665], [1.802, 2.346, 24.153], [5.808, 2.528, 13.964], [5.678, 9.347, 25.612], [1.457, 2.173, 21.859], [7.054, 5.849, 24.149], [10.083, 4.19, 18.337], [8.169, 4.1, 23.87], [9.629, 9.378, 21.804], [3.24, 5.849, 25.675], [5.583, 7.742, 21.56], [7.057, 9.351, 24.148], [8.76, 4.255, 20.448], [6.975, 6.922, 13.174], [7.849, 5.968, 19.875], [4.232, 2.234, 21.784], [4.387, 7.594, 25.239], [1.802, 5.844, 24.152], [8.491, 9.35, 25.676], [2.482, 5.993, 19.954], [0.428, 5.851, 25.624], [7.054, 2.35, 24.155], [1.131, 4.608, 19.532], [9.255, 0.883, 20.388], [7.316, 3.72, 15.746], [6.855, 9.409, 22.023], [6.457, 5.793, 21.762], [4.716, 6.471, 11.256], [4.843, 4.999, 16.237], [4.031, 7.284, 20.432], [8.49, 2.349, 25.683], [5.678, 5.848, 25.616], [0.43, 2.346, 25.626], [2.918, 4.095, 23.867], [1.466, 7.816, 19.869], [0.363, 2.801, 14.95], [8.237, 8.311, 12.565], [0.611, 9.346, 16.511], [9.329, 1.332, 16.072], [8.389, 7.924, 16.522], [2.708, 5.314, 15.651], [4.116, 0.582, 19.782], [5.002, 7.136, 17.598], [9.426, 10.141, 12.741], [4.673, 3.997, 11.919], [1.141, 1.026, 13.787], [10.384, 0.492, 17.886], [1.534, 4.347, 14.115], [1.557, 1.375, 16.51], [0.496, 2.341, 18.8], [3.251, 2.817, 15.294], [8.383, 2.919, 18.258], [3.587, 2.695, 17.928], [6.378, 5.059, 14.223], [6.092, 3.19, 19.791], [3.846, 0.402, 16.602], [3.696, 4.473, 20.59], [6.337, 8.972, 17.393], [6.076, 3.673, 17.544], [2.226, 9.539, 15.316], [8.993, 2.415, 13.627], [8.982, 5.934, 18.2], [7.392, 1.471, 15.083], [8.99, 9.357, 18.469], [3.116, 6.08, 17.987], [4.148, 0.215, 13.783], [6.717, 0.392, 19.815], [2.489, 2.547, 19.994], [6.192, 5.601, 18.68], [3.937, 2.312, 13.021]]}, "structure_after_r2SCAN": {"cell_angstrom": [10.5, 10.5, 31.0], "elements": "Si Si O O O O O Si O O Si O O O Si O O O Si O O Si Si O O O O Si O O O O Si O Si O Si O Si O O O O O Si O Si Si Si O O Si Si O O O O O O Si O O O O O Si O Si Si O Si O O O O Hf O Hf Hf Hf O O O O O O Hf Hf Hf O O O Hf Hf Hf O O O O O Hf O O O O Hf Hf O O Hf O Hf O O O Hf Hf O O O Hf Hf O O Hf O Hf Hf O Hf O Hf O O O O O O O O O O O O O Ce Ce O O Ce Ce O Ce O O O Ce O O O O O O Ce O O O O Ce Ce O O Ce O O O O Ce O Ce", "tags": "000111010100000011001001000110110001111011011111100000000101101100010110222122122112112112122112112122221111222212121212121111222122111111112222111111111111111111111111111111111111", "positions_angstrom": [[7.484, 8.54, 6.281], [7.099, 0.85, 6.27], [1.597, 6.34, 5.939], [7.641, 4.391, 12.527], [7.436, 1.858, 11.538], [6.249, 9.968, 11.988], [4.735, 9.194, 8.948], [5.332, 9.693, 13.354], [6.748, 2.186, 5.403], [1.398, 9.386, 12.605], [2.865, 2.581, 6.406], [6.34, 3.605, 7.514], [8.898, 7.745, 6.328], [1.711, 3.65, 5.969], [1.023, 4.974, 6.58], [5.766, 0.5, 7.169], [0.277, 7.965, 10.737], [0.537, 0.984, 11.14], [5.43, 6.338, 6.044], [4.28, 2.982, 5.766], [6.761, 6.62, 15.9], [6.027, 9.98, 8.42], [9.657, 0.68, 8.1], [3.045, 7.631, 15.599], [5.428, 6.012, 7.66], [2.886, 7.628, 7.896], [1.308, 4.886, 8.182], [3.936, 6.916, 12.576], [4.099, 5.826, 13.751], [9.919, 5.189, 6.388], [6.72, 0.321, 9.599], [9.072, 7.811, 14.553], [6.574, 5.019, 8.296], [10.076, 2.051, 8.894], [5.82, 3.424, 5.973], [1.61, 3.144, 10.17], [6.275, 0.84, 11.053], [4.473, 8.341, 13.113], [1.674, 8.273, 11.447], [6.456, 7.503, 5.615], [3.621, 4.665, 9.556], [8.373, 7.837, 10.288], [7.07, 8.876, 7.829], [2.332, 7.051, 12.259], [8.383, 3.034, 12.151], [9.655, 3.273, 11.162], [3.103, 1.866, 16.457], [4.814, 4.982, 10.611], [0.384, 0.198, 12.556], [3.097, 2.569, 8.005], [2.08, 8.963, 5.809], [1.762, 10.338, 6.64], [2.645, 7.499, 6.291], [8.332, 1.097, 7.29], [2.472, 10.2, 8.084], [7.482, 9.965, 5.469], [10.321, 6.966, 8.339], [2.675, 8.829, 10.337], [4.007, 6.961, 5.602], [9.729, 8.155, 9.472], [4.794, 1.434, 11.156], [2.395, 1.121, 5.885], [9.649, 9.761, 9.01], [6.253, 4.839, 9.856], [0.201, 0.15, 6.969], [9.241, 6.435, 7.218], [7.943, 5.784, 7.909], [0.206, 2.36, 10.355], [3.154, 8.936, 8.817], [6.525, 9.78, 14.446], [2.404, 3.829, 8.925], [5.884, 4.93, 5.317], [5.623, 4.038, 23.464], [5.626, 7.538, 23.458], [8.151, 0.544, 23.659], [8.199, 9.295, 20.166], [8.148, 7.543, 23.656], [4.367, 0.538, 25.042], [2.951, 9.218, 19.956], [9.617, 4.04, 25.054], [2.897, 7.535, 23.649], [1.439, 0.132, 19.613], [6.741, 7.833, 19.741], [0.376, 0.551, 23.46], [3.86, 8.959, 18.146], [1.618, 6.073, 21.74], [4.368, 4.036, 25.047], [5.394, 0.588, 21.296], [5.323, -0.014, 17.916], [5.657, 2.29, 25.422], [6.262, 1.465, 16.877], [0.372, 4.038, 23.471], [9.617, 7.541, 25.043], [7.946, 2.381, 19.953], [0.342, 7.606, 21.379], [3.217, 2.284, 25.476], [1.644, 9.278, 21.802], [6.862, 2.246, 21.799], [0.408, 9.293, 25.405], [0.558, 4.275, 16.505], [1.785, 9.289, 23.938], [0.375, 7.537, 23.46], [2.901, 0.541, 23.651], [3.218, 9.286, 25.463], [9.09, 7.225, 20.481], [0.368, 0.401, 21.362], [5.329, 3.837, 21.361], [4.314, 9.374, 21.49], [8.467, 5.796, 25.475], [9.62, 0.542, 25.045], [5.628, 0.548, 23.462], [1.781, 2.288, 23.95], [5.745, 2.465, 13.888], [5.656, 9.289, 25.409], [1.444, 2.1, 21.67], [7.033, 5.791, 23.947], [10.065, 4.146, 18.246], [8.148, 4.041, 23.668], [9.614, 9.314, 21.615], [3.218, 5.791, 25.473], [5.555, 7.701, 21.357], [7.036, 9.293, 23.946], [8.755, 4.204, 20.23], [6.826, 6.961, 13.045], [7.801, 5.925, 19.698], [4.212, 2.197, 21.58], [4.366, 7.536, 25.037], [1.78, 5.785, 23.95], [8.47, 9.292, 25.474], [2.474, 5.941, 19.793], [0.407, 5.793, 25.421], [7.033, 2.292, 23.952], [1.117, 4.564, 19.409], [9.232, 0.825, 20.199], [7.289, 3.695, 15.58], [6.83, 9.357, 21.82], [6.436, 5.739, 21.545], [4.644, 6.5, 11.176], [4.782, 4.955, 16.089], [4.029, 7.261, 20.171], [8.469, 2.291, 25.481], [5.656, 5.79, 25.414], [0.409, 2.288, 25.424], [2.897, 4.037, 23.665], [1.445, 7.766, 19.67], [0.339, 2.79, 14.865], [8.236, 8.264, 12.465], [0.654, 9.296, 16.373], [9.336, 1.254, 15.922], [8.358, 7.82, 16.415], [2.645, 5.3, 15.55], [4.089, 0.555, 19.592], [4.927, 7.125, 17.4], [9.392, 10.166, 12.782], [4.732, 4.045, 11.912], [1.164, 1.081, 13.678], [10.354, 0.45, 17.74], [1.443, 4.37, 14.012], [1.561, 1.32, 16.409], [0.5, 2.314, 18.654], [3.157, 2.825, 15.149], [8.41, 2.831, 18.073], [3.588, 2.702, 17.757], [6.319, 5.104, 14.086], [6.086, 3.161, 19.592], [3.889, 0.434, 16.409], [3.703, 4.438, 20.398], [6.329, 8.927, 17.232], [6.052, 3.669, 17.36], [2.304, 9.527, 15.248], [8.995, 2.441, 13.55], [8.919, 5.884, 18.004], [7.375, 1.437, 14.925], [8.955, 9.299, 18.284], [3.052, 5.995, 17.799], [4.106, 0.222, 13.648], [6.693, 0.349, 19.62], [2.49, 2.499, 19.828], [6.155, 5.592, 18.485], [3.879, 2.316, 12.903]]}, "run_times": ["melt and quench of 2 cells with the learned potential PET-MAD, 64 runs (180 atoms): 2,544 to 5,465 s each on 4 vCPUs (AMD EPYC, Intel Xeon).", "r²SCAN relaxation, 127 runs (180 atoms): 558 to 12,392 s each on 16 vCPUs (AMD EPYC, Intel Xeon).", "HSE06 single point, 4 runs (180 atoms): 775 to 987 s each on 16 vCPUs (AMD EPYC, Intel Xeon)."]}